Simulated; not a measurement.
{"film": "amorphous In–Zn oxide (In:Zn = 1:5)", "defect": "none", "method": "Plane-wave PAW DFT in VASP 6.6.1, with the potentials In_d, Ga_d_GW, Zn, O and H, at 450 eV, in a periodic amorphous cell of about 72 metal atoms, made self-consistent at the one k-point (¼, ¼, ¼). Each run begins with a rough one in PBEsol, which in a charged cell gives a BRMIX warning, as it starts from neutral atoms. Every run is a single point at a structure that r²SCAN relaxed in our DFT code, in a cell that a learned potential had quenched. r²SCAN and LAK are meta-GGAs, and HSE06 is a screened hybrid. A shift is a core electron's binding energy, as XPS sees it, less its element's mean in the perfect cell. An initial-state shift has no hole, and is that of the depth of r²SCAN's 1s level, for the metals too. A shift with the hole comes from the cost in total energy of taking an electron from one atom's O 1s, In 3d, Ga 2p or Zn 2p shell and out of the cell, while the valence electrons relax, without spin, and the atoms and the other core electrons are held. That cost less the 1s level's depth is set against its mean over eight O, or two atoms of that metal, drawn at random from the perfect cell, and the difference is added to the initial-state shift. So a cell's drawn atoms of one element have the same mean shift in every method, and the methods' agreement on the metals is partly by construction. The crystals were relaxed in r²SCAN in VASP, and then run likewise. In, Ga and Zn count as bonded to O within 2.65, 2.35 and 2.5 Å, and to H within 2.45, 2.2 and 2.25, and H to O within 1.3.", "film's_making": "The film is modelled by 6 cubic, periodic and stoichiometric cells of 150 atoms, with no surface and no hydrogen of their own. A learned potential cooled each from a melt, at 30 K/ps from 1,900 to 700 K, at no pressure. Most compositions were cooled more slowly, but those like this one then tend to crystallise. 2 more of this film's cells were dropped for beginning to crystallise. r²SCAN relaxed the cells to zero pressure, though a cube keeps a shear stress of about 1 GPa, and aged them: it put a vacancy (neutral, and +2) or a proton at each O, or a hydride beside each metal atom, relaxed, undid that and relaxed again, and kept any form that was over 0.04 eV lower with no O–O or metal–metal bond. A wider search can still find lower ones. A sputtered or ALD film isn't made so, and its structure may differ.", "known_errors": "An initial-state shift can have the wrong sign beside a defect: in our first 450 or so defects, r²SCAN's hole added 0.4 to 1.0 eV at a hydroxyl, and took 0.3 to 1.0 eV from a metal with trapped electrons, 0.2 ± 0.1 from a hydride's metal and 0.1 ± 0.2 from an O beside a vacancy. Beside a charged defect that was alone, with no free carriers, the shifts would be roughly 0.2 eV higher for each positive charge and lower for each negative one, which can be 100% of them, and that isn't added. The few drawn atoms leave the zero of the shifts with a hole unsure by about 0.04 eV, or 8% of a shift of 0.5 eV. In five defects' cells, a cutoff of 600 eV or four k-points moved r²SCAN's shifts by at most 0.01 eV, or 2% of their mean size. Between gases, such shifts were within about 5% of those of PySCF with all electrons, though each metal had only two or three gases. No larger cell was tried, and no second code has repeated a film.", "lab_check": "Against hydroxyls' measured O 1s shifts in eight crystalline hydroxides and oxyhydroxides, r²SCAN's were 14% (0.16 eV) off on average, mostly too small, which passes our bar of 25%. LAK's and HSE06's were 12% off. In amorphous InGaZnO₄, ZnGa₂O₄ and ZnAl₂O₄, seven separations of O 1s from a metal's line, less the same in that metal's own oxide, were 92% (0.23 eV) off in r²SCAN, which misses that bar, though the sources themselves scatter by 0.1 to 0.3 eV. The shifts of metal–metal bonds in GaSe and InSe had the right sign and were 33% too small, but are too few for a test. No shift at a vacancy or a hydride was checked.", "series": "XPS shifts: perfect cells of amorphous In–Zn oxide (In:Zn = 1:5)", "cell": {"name": "cell 6", "atoms": "In12 Zn60 O78", "side_Å": 12.22, "film's_density_g/cm³": 5.92}, "atoms": [{"line": "In 3d of atom 2", "neighbours": "O at 2.09, 2.12, 2.16, 2.24, 2.35 and 2.44 Å; nearest metal Zn at 3.07 Å", "initial-state_shift_in_r²SCAN_eV": 0.01, "shift_with_the_hole_eV": {"r²SCAN": -0.02, "LAK": -0.01, "HSE06": -0.05}}, {"line": "In 3d of atom 5", "neighbours": "O at 2.03, 2.05, 2.05 and 2.10 Å; nearest metal Zn at 2.95 Å", "initial-state_shift_in_r²SCAN_eV": 0.33, "shift_with_the_hole_eV": {"r²SCAN": 0.36, "LAK": 0.34, "HSE06": 0.39}}, {"line": "Zn 2p of atom 28", "neighbours": "O at 1.96, 2.00, 2.02 and 2.02 Å; nearest metal Zn at 3.07 Å", "initial-state_shift_in_r²SCAN_eV": -0.19, "shift_with_the_hole_eV": {"r²SCAN": -0.08, "LAK": -0.06, "HSE06": -0.08}}, {"line": "Zn 2p of atom 59", "neighbours": "O at 1.90, 1.95, 1.97 and 2.04 Å; nearest metal Zn at 2.68 Å", "initial-state_shift_in_r²SCAN_eV": -0.11, "shift_with_the_hole_eV": {"r²SCAN": -0.21, "LAK": -0.24, "HSE06": -0.22}}, {"line": "O 1s of atom 81", "neighbours_(and_how_many_O_each_metal_has)": "Zn at 1.88 Å (3 O), Zn at 2.03 Å (4 O), Zn at 2.03 Å (5 O), In at 2.15 Å (6 O)", "initial-state_shift_in_r²SCAN_eV": -0.09, "shift_with_the_hole_eV": {"r²SCAN": -0.01, "LAK": -0.02, "HSE06": -0.02}}, {"line": "O 1s of atom 87", "neighbours_(and_how_many_O_each_metal_has)": "Zn at 1.92 Å (4 O), Zn at 2.01 Å (4 O), Zn at 2.07 Å (4 O), Zn at 2.12 Å (5 O)", "initial-state_shift_in_r²SCAN_eV": -0.01, "shift_with_the_hole_eV": {"r²SCAN": -0.07, "LAK": -0.07, "HSE06": -0.07}}, {"line": "O 1s of atom 108", "neighbours_(and_how_many_O_each_metal_has)": "Zn at 1.89 Å (3 O), Zn at 1.95 Å (4 O), Zn at 2.10 Å (5 O), In at 2.19 Å (5 O)", "initial-state_shift_in_r²SCAN_eV": 0.04, "shift_with_the_hole_eV": {"r²SCAN": 0.11, "LAK": 0.12, "HSE06": 0.11}}, {"line": "O 1s of atom 110", "neighbours_(and_how_many_O_each_metal_has)": "Zn at 2.00 Å (5 O), Zn at 2.01 Å (4 O), In at 2.03 Å (4 O), Zn at 2.08 Å (4 O)", "initial-state_shift_in_r²SCAN_eV": 0.07, "shift_with_the_hole_eV": {"r²SCAN": 0.09, "LAK": 0.09, "HSE06": 0.1}}, {"line": "O 1s of atom 115", "neighbours_(and_how_many_O_each_metal_has)": "Zn at 1.96 Å (5 O), Zn at 2.00 Å (4 O), In at 2.10 Å (5 O), In at 2.35 Å (6 O)", "initial-state_shift_in_r²SCAN_eV": -0.21, "shift_with_the_hole_eV": {"r²SCAN": -0.25, "LAK": -0.25, "HSE06": -0.23}}, {"line": "O 1s of atom 121", "neighbours_(and_how_many_O_each_metal_has)": "Zn at 1.91 Å (4 O), Zn at 1.93 Å (4 O), In at 2.02 Å (5 O)", "initial-state_shift_in_r²SCAN_eV": -0.61, "shift_with_the_hole_eV": {"r²SCAN": -0.57, "LAK": -0.56, "HSE06": -0.59}}, {"line": "O 1s of atom 129", "neighbours_(and_how_many_O_each_metal_has)": "Zn at 1.94 Å (4 O), Zn at 1.94 Å (4 O), In at 2.06 Å (5 O)", "initial-state_shift_in_r²SCAN_eV": -0.25, "shift_with_the_hole_eV": {"r²SCAN": -0.2, "LAK": -0.2, "HSE06": -0.21}}, {"line": "O 1s of atom 132", "neighbours_(and_how_many_O_each_metal_has)": "Zn at 1.97 Å (4 O), In at 2.07 Å (5 O), Zn at 2.08 Å (5 O)", "initial-state_shift_in_r²SCAN_eV": -0.37, "shift_with_the_hole_eV": {"r²SCAN": -0.52, "LAK": -0.53, "HSE06": -0.51}}], "initial-state_shifts_of_all_its_atoms_in_r²SCAN_eV": {"In": {"atoms": 12, "standard_deviation": 0.23, "least": -0.4, "most": 0.39, "mean_by_neighbours,_where_three_or_more_have_them": {"the 5 with 5 O": 0.1, "the 6 with 6 O": -0.14}}, "Zn": {"atoms": 60, "standard_deviation": 0.3, "least": -0.58, "most": 0.89, "mean_by_neighbours,_where_three_or_more_have_them": {"the 5 with 3 O": 0.65, "the 50 with 4 O": -0.05, "the 5 with 5 O": -0.19}}, "O": {"atoms": 78, "standard_deviation": 0.29, "least": -0.68, "most": 0.56, "mean_by_neighbours,_where_three_or_more_have_them": {"the 3 with In2Zn": -0.32, "the 11 with In2Zn2": 0.02, "the 4 with InZn2": -0.39, "the 31 with InZn3": 0.04, "the 27 with Zn4": 0.05}}}, "mean_binding_energy_of_O_1s_less_a_metal_line's,_less_the_same_in_its_crystalline_oxide_eV": {"In 3d, against In₂O₃": {"r²SCAN": 0.07, "LAK": 0.04, "HSE06": 0.01}, "Zn 2p, against ZnO": {"r²SCAN": -0.57, "LAK": -0.57, "HSE06": -0.54}}, "mean_seconds_for_one_hole_on_16_vCPUs,_with_the_last_two_starting_from_r²SCAN's_orbitals": {"the start in PBEsol": 159, "r²SCAN": 270, "LAK": 374, "HSE06": 1949}, "run_times": ["r²SCAN ground state, with core levels and field gradients, in VASP (150 atoms): 516 s on 16 vCPUs (AMD EPYC).", "single points with a core hole in r²SCAN, then LAK, then HSE06, in VASP, 12 runs (150 atoms): 1,841 to 3,869 s each on 16 vCPUs (AMD EPYC, Intel Xeon).", "LAK ground state, with core levels and field gradients, in VASP (150 atoms): 394 s on 16 vCPUs (AMD EPYC).", "HSE06 ground state, with core levels and field gradients, in VASP (150 atoms): 1,756 s on 16 vCPUs (Intel Xeon)."]}